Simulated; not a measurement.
{"formula": "MnNi12Ge3", "space_group": "P4/mmm", "property": "magnetocrystalline anisotropy and orbital moments", "method": {"name": "r²SCAN with spin–orbit coupling, in the projected form, by second variation, summed by tetrahedra", "program": "dft", "known_error": "On 20 ferromagnetic metals in our tests, given their measured structures and orders, it had the measured easy direction for 16 and the anisotropy constant within a factor of two for 10, but another order can reverse its sign. r²SCAN has no unique form for spins that can tilt. On 60 random magnets with small cells, in the DFT code but with smearing, older PAW data and coarser k-meshes, the spin–orbit part in its multicollinear form, which we trust less, differed from the projected form's by a median of 21%, and had the other sign for 6. In the projected form, second variation came within 10% of self-consistent runs for 56 of the 58 of those that had both."}, "notes": ["These values belong to the calculated collinear order, which may well not be the real one, and another order would have others.", "The anisotropy field is 2K/M, the magnetic hardness is √(K/μ₀M²), and the bound on the energy product is for a coercivity as large as that field.", "The anisotropy is for 0 K, and includes the dipolar energy. We haven't tested the orbital moments against measurements.", "An element's sites are numbered as they come in the structure.", "The remaining notes are on the crystal's structure and ground state.", "r²SCAN can give a metal moments that are too large, or that the real one lacks, and can choose the wrong order."], "caution": "The crystal's structure or ground state is in some doubt; see the notes after the results.", "structure": {"cell": {"a": 3.541, "c": 14.15}, "sites": [["Mn", "1a", 0, 0, 0], ["Ni", "1c", 0.5, 0.5, 0], ["Ni", "1d", 0.5, 0.5, 0.5], ["Ni", "2h", 0.5, 0.5, 0.252], ["Ni", "4i", 0, 0.5, 0.1259], ["Ni", "4i", 0, 0.5, 0.3751], ["Ge", "1b", 0, 0, 0.5], ["Ge", "2g", 0, 0, 0.249]], "relaxed_in": "r²SCAN", "starting_structure": "a calculated one from the Alexandria database"}, "values": {"anisotropy_constant_MJ_per_m3": 0.066, "anisotropy_energy_meV_per_magnetic_atom": 0.012, "easy_axis": "c", "direction_is_clear_of_the_k_point_error": true, "anisotropy_field_T": 0.34, "magnetic_hardness_parameter": 0.59, "bound_on_the_energy_product_kJ_per_m3": 47, "spin_magnetisation_T": 0.49, "orbital_moments_μB": {"spins along c": {"Mn": 0.013, "Ni1": 0.034, "Ni2": 0.001, "Ni3": 0.009, "Ni4": 0.029, "Ni5": 0.013}, "spins along a": {"Mn": 0.015, "Ni1": 0.036, "Ni2": 0.01, "Ni3": 0.02, "Ni4": 0.025, "Ni5": 0.008}}}, "ground_state": {"method": "r²SCAN", "program": "dft", "energy_above_hull_meV_per_atom": 12, "magnetic_order": "ferromagnetic", "kind_of_order_is_decided_in_this_method": false}, "notes_on_the_results": {"notes": ["Spin–orbit coupling is added to the collinear state by second variation. In r²SCAN the spin moments within atomic spheres are Mn 3.60, Ni1 0.73, Ni2 0.14, Ni3 0.31, Ni4 0.53, Ni5 0.17 μB. The magnetic atoms are taken to be those of Mn, Ni1 and Ni4.", "The easy axis is c. Spins at right angles to it, along a, cost 0.0122 meV per magnetic atom more, so K = 0.066 MJ/m³, to within about 0.017 from the k-points and how they are summed.", "In meV per magnetic atom, the energy along a less that along c is made of +0.0352 from spin–orbit coupling in second variation with smearing, −0.0006 from removing the smearing and −0.0224 from the dipolar fields between the atoms (without a sample's shape). Half the change in each element's spin–orbit energy is Mn +0.0064, Ni +0.0249, Ge +0.0032. That splits what two elements cause together equally between them, and would add up to the first part if second order were exact.", "Orbital moments are means over a site's atoms, projected on orthogonalised (Löwdin) atomic orbitals, in second variation, and positive where parallel to the atom's spin.", "The dipolar part is summed over the spin density of the run without spin–orbit coupling. It leaves out each atom's field on itself, taking an atom to be all the points that lie nearest to it. With touching spheres as the atoms, it would be −0.0223 meV per magnetic atom, in place of −0.0224.", "In its projected form, r²SCAN sees the spin density only along the direction that is being tested, so a tilt of the spins away from that direction has no exchange field.", "The finest k-mesh has 2,904 points. The directions' energies are summed on it by tetrahedra, which have no smearing but converge more slowly with the k-mesh. The density, the spin and orbital moments and the elements' shares have a Gaussian smearing of 0.1 eV. The PAW data and the cutoff, of 528 eV, are the defaults of the DFT code.", "The remaining notes are on the crystal's structure and ground state.", "The magnetic order is undecided, since the lowest states are too close to rank with confidence."]}, "run_times": {"this_property": ["r²SCAN single point (16 atoms, 363 k-points, spin-polarised): 35 s on 8 vCPUs (Intel Xeon).", "NumPy and SciPy, dipolar sum over the spin density: 7 s on 8 vCPUs (Intel Xeon).", "r²SCAN single point with force-theorem magnetic anisotropy, continued from the converged state (16 atoms, 363 k-points, 2,904-point k-mesh for the non-self-consistent bands, spin-polarised): 6.0 min on 8 vCPUs (Intel Xeon).", "Together these used 54 vCPU-minutes."]}}